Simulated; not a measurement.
{"formula": "YMn3Al4O12", "space_group": "Im-3", "property": "surface energy and band edges", "of": {"face": "(2 1 1)", "terminations": ["O, with YAl (out of YMnAl2) at 0.18 Å, O at 0.35 Å, O at 0.53 Å and O at 1.16 Å beneath it as cut", "O, with MnAl (out of YMnAl2) at 0.63 Å and O at 0.98 Å beneath it as cut"]}, "method": {"name": "r²SCAN+U (U = 1.7 eV on Mn) on a slab, with HSE06 for the band edges that are marked so", "program": "dft", "known_error": "Magnets with a gap are untested, and on ten faces of other crystals ionisation energies were on average 0.8 eV too low in r²SCAN and 0.4 eV off in HSE06, and up to 1.7 and 1.1 too low. No slab in those tests had a U."}, "notes": ["The slab was started in the crystal's magnetic order, and no other was tried at the face.", "The band edges are the crystal's own, and leave out the face's states in the gap, which either side may hold.", "The moments are sizes, for each element's outermost atoms, however deep those lie. Each is within a sphere whose radius is about 0.4 of its atom's shortest bond, so a change in that bond at the face changes the value by that alone.", "The cut isn't flat, but goes round some atoms.", "The cut breaks 12.7 Al–O (1.90 Å), 9.5 Y–O (2.53 Å) and 3.2 Mn–O (1.92 Å) bonds per nm², besides 9.5 Mn–O (2.69 Å) contacts, for the two new faces together.", "The slab's two sides differ, so its energy and stress are their means, and any pair of numbers is in the order of the terminations.", "The slab is bare and stoichiometric. A learned potential (PET-OMat) chose its cut and starting positions, from which r²SCAN+U relaxed it, with its middle held. A reconstruction may have been missed.", "The remaining notes are on the crystal's structure and ground state.", "In our tests on oxides, the gap in r²SCAN with a U missed measured ones by 0.5 eV on average, and was about as often too wide as too narrow.", "r²SCAN+U can choose the wrong magnetic order, or give one to a crystal that really has none."], "caution": "Some of these results are doubtful; see the notes after them.", "structure": {"cell": {"a": 7.174}, "sites": [["Y", "2a", 0, 0, 0], ["Mn", "6b", 0, 0.5, 0.5], ["Al", "8c", 0.25, 0.25, 0.25], ["O", "24g", 0, 0.181, 0.3021]], "relaxed_in": "r²SCAN+U (U = 1.7 eV on Mn)", "starting_structure": "a calculated one from the Open Quantum Materials Database", "slab": {"atoms": 240, "thickness_A": 17.6, "surface_cell": {"a": 10.15, "b": 12.43, "gamma": 90.0}}}, "values": {"mean_surface_energy_J_per_m2": 1.85, "ionisation_energy_eV": [6.46, 7.29], "electron_affinity_eV": [3.48, 4.31], "ionisation_energy_hse06_eV": [7.21, 8.03], "electron_affinity_hse06_eV": [2.8, 3.62], "filled_surface_states_above_valence_top_eV": 0.73, "empty_surface_states_below_conduction_bottom_eV": 0.62, "mean_tensile_surface_stress_averaged_over_directions_N_per_m": 0.3, "outer_atoms_move_out_from_slab_middle_A": [{"O": 0.13}, {"O": 0.18}], "moment_within_spheres_of_topmost_atoms_μB": [{"Mn": 3.24}, {"Mn": 3.24}], "their_moment_within_spheres_in_the_crystal_μB": [{"Mn": 3.37}, {"Mn": 3.37}]}, "ground_state": {"method": "r²SCAN+U", "program": "dft", "energy_above_hull_meV_per_atom": 3, "magnetic_order": "antiferromagnetic"}, "notes_on_the_results": {"notes": ["Relaxing forms new Mn–O bonds of 1.92 Å in place of severed ones.", "In HSE06 the crystal and the slab may have their open shells in different states, so its band edges are less sure.", "The surface stress isn't converged with thickness: a thinner slab gives 0.7 N/m.", "In the slab's middle, the orbitals that have a U started from the crystal's own filling. Near its faces they went on from a thinner slab's, which had started from that too. The free atoms were slightly shaken. Some or all of the outer Mn ions ended in another filling than the crystal's. The outer ions' other fillings weren't searched, and one may lie lower."]}, "run_times": {"this_property": ["The learned potential PET-OMat, first guess at the structure, which DFT may not use (40 atoms): 7 s on 4 vCPUs (AMD EPYC).", "The learned potential PET-OMat, screening and relaxations of candidate slabs, 5 runs: from 11 s (at most 96 atoms) to 7.2 min (at most 200 atoms, 5 faces) on 16 vCPUs (AMD EPYC), summing to 16 min.", "r²SCAN+U single point, 14 runs (spin-polarised): from 79 s (80 atoms, 9 k-points, cell with vacuum) to 17 min (120 atoms, 64 k-points, cell with vacuum) on 16 vCPUs (AMD EPYC), summing to 71 min.", "r²SCAN+U single point, 3 runs (40 atoms, spin-polarised): from 30 s to 40 s (both of those: 36 k-points) on 4 vCPUs (AMD EPYC), summing to 1.8 min.", "r²SCAN+U single point (120 atoms, 64 k-points, spin-polarised, cell with vacuum): 14 min on 32 vCPUs (AMD EPYC).", "r²SCAN+U relaxation in a fixed cell, 10 runs (spin-polarised): from 53 s (40 atoms, 36 k-points, 5 steps) to 18 min (120 atoms, 36 k-points, cell with vacuum, 7 steps) on 16 vCPUs (AMD EPYC), summing to 59 min.", "r²SCAN+U relaxation in a fixed cell (40 atoms, 640 k-points, spin-polarised, 5 steps): 8.9 min on 32 vCPUs (AMD EPYC).", "r²SCAN+U single point with band energies, 3 runs (spin-polarised, cell with vacuum): from 9.0 min (160 atoms, 6 k-points, bands at 17 k-points) to 20 min (120 atoms, 64 k-points, bands at 20 k-points) on 16 vCPUs (AMD EPYC), summing to 46 min.", "r²SCAN+U single point with band energies (40 atoms, 3×3×3 k-mesh, bands at 1 k-point, spin-polarised): 22 s on 4 vCPUs (AMD EPYC).", "HSE06 single point with band energies (40 atoms, 3×3×3 k-mesh, bands at 3 k-points, spin-polarised): 53 s on 16 vCPUs (AMD EPYC).", "HSE06 single point, unfinished (120 atoms, 4 k-points, spin-polarised, cell with vacuum): 20 h on 32 vCPUs (AMD EPYC).", "HSE06 single point, unfinished (80 atoms, 9 k-points, spin-polarised, cell with vacuum): 20 h on 16 vCPUs (AMD EPYC).", "HSE06 single point (160 atoms, 2 k-points, spin-polarised, cell with vacuum): 4.7 h on 32 vCPUs (Intel Xeon).", "Together these used 1175 vCPU-hours.", "These runs were for 4 cuts of its faces together."]}}